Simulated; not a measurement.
{"formula": "LiYF4", "space_group": "I4_1/a", "property": "the elastic constants, and the bulk, shear and Young's moduli", "method": {"name": "small strains, starting from the crystal as relaxed in PBEsol", "program": "our DFT code", "run_in": "PBEsol", "as_run": ["Our DFT code strained the relaxed crystal, in PBEsol."], "in_general": "The cell is strained slightly along each independent direction, its atoms are relaxed, and the elastic constants are read from the stresses, in the ground state's own method and magnetic order. The moduli are Hill's means for a dense polycrystal at 0 K. They say how a perfect crystal gives at first, and nothing of when it yields or breaks. Our DFT code, VASP or ABINIT gives the forces and stresses, and our own scripts fit the constants to them. Outside our DFT code they also relax the atoms, and they correct VASP's stress for its cutoff."}, "notes": ["Our DFT code strained the relaxed crystal, in PBEsol."], "values": {"bulk_modulus_in_GPa": 84, "shear_modulus_in_GPa": 33, "Young's_modulus_in_GPa": 87}, "structure": {"origin_choice": 2, "cell": {"a": 5.162, "c": 10.668}, "sites": [["Li", "4a", 0, 0.25, 0.125], ["Y", "4b", 0, 0.25, 0.625], ["F", "16f", 0.1654, 0.0317, 0.7938]], "relaxed_in": "PBEsol", "starting_structure": "a measured one from the Crystallography Open Database"}, "notes_on_the_results": {"notes": ["Elastic constants in GPa (atoms relaxed under strains of about 1%, x along a and y in the plane of a and b): C₁₁ = 122, C₁₂ = 54.5, C₁₃ = 62.7, C₃₃ = 164, C₄₄ = 38.7, C₆₆ = 21.9, C₁₆ = 11.3.", "A polycrystal, by Hill's mean: bulk modulus 84.3 GPa, shear modulus 32.6 GPa, Young's modulus 86.5 GPa, Poisson's ratio 0.33."]}, "run_times": {"this_calculation": ["Our DFT code, PBEsol relaxation in a fixed cell for the elastic constants, 3 runs (12 atoms, 128 k-points): from 5 s (1 step) to 23 s (6 steps) on 4 vCPUs (AMD EPYC), summing to 47 s.", "Our DFT code, PBEsol relaxation in a fixed cell for the elastic constants, 2 runs (12 atoms, 128 k-points): 8 s (6 steps) and 16 s (5 steps) on 16 vCPUs (AMD EPYC).", "Together these used 9.5 vCPU-minutes."]}}